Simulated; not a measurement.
{"formula": "Rb2Ga2Se3", "space_group": "C2/m", "property": "Bader charges", "method": {"name": "r²SCAN+rVV10, with Bader's analysis of the density", "program": "our DFT code", "known_error": "In our tests on over 100 crystals, our DFT code's and VASP's mean charges of an element differed by 0.01 e in the median, and by about 0.3 e at most, in perchlorates, where our DFT code's match a calculation with all the electrons."}, "notes": ["A Bader charge is not an oxidation state: in a salt it's usually smaller, and in an alloy it also counts how the atoms share the space.", "Our own script averages the atoms' charges, and gives any maximum of the density on a bond between two like atoms of a non-metal or metalloid to those atoms.", "The remaining notes are on the crystal's structure and ground state.", "The gap in r²SCAN+rVV10 is typically 20 to 30% too narrow, by our tests."], "structure": {"cell": {"a": 7.174, "b": 12.398, "c": 9.566, "beta": 104.29}, "sites": [["Rb", "2a", 0, 0, 0], ["Rb", "2d", 0, 0.5, 0.5], ["Rb", "4g", 0, 0.3497, 0], ["Ga", "8j", 0.0428, 0.1689, 0.6315], ["Se", "4i", 0.2104, 0, 0.7314], ["Se", "8j", 0.2347, 0.1837, 0.2573]], "relaxed_in": "r²SCAN+rVV10", "starting_structure": "a calculated one, made by putting other elements into a structure from the Materials Project or the Crystallography Open Database and relaxing it with the learned potential PET-OMat"}, "values": {"mean_charges_e": {"Rb": 0.79, "Ga": 0.75, "Se": -1.02}, "mean_basin_volumes_Å3": {"Rb": 28.0, "Ga": 18.2, "Se": 37.9}}, "ground_state": {"method": "r²SCAN+rVV10", "program": "our DFT code", "energy_above_hull_meV_per_atom": 11, "magnetic_order": "none"}, "run_times": {"this_property": ["Our DFT code, r²SCAN+rVV10 single point with Bader charges (14 atoms, 96 k-points): 26 s on 16 vCPUs (Intel Xeon)."]}}